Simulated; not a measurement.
{"formula": "Rb2MnTe2", "space_group": "Ibam", "property": "lattice thermal conductivity", "of": {"temperature_K": 300}, "method": {"name": "the phonons' Boltzmann equation with three-phonon, four-phonon and isotope scattering but none by spins, and wave-like tunnelling between branches, on forces from r²SCAN+rVV10", "program": "The DFT code, phono3py 4.13 and FourPhonon 1.3, with our own scripts for the force constants", "known_error": "In our test of r²SCAN near 300 K on 44 crystals that are bonded in three dimensions, it lay typically 13% above single crystals' measured values and 50% above polycrystals', and one in ten was off by a factor of 2. None of those was a metal or a magnet, or held hydrogen."}, "notes": ["The conductivity is a mean over directions, for the perfect lattice as it is at 0 K, whether or not that survives to this temperature.", "The force constants were fitted to the forces in 128 randomly displaced supercells, with Born charges found by perturbation theory with PBEsol+U, on the crystal as relaxed in that, with a U of 3.9 eV on Mn.", "The forces are those of the antiferromagnetic state that was calculated, at 0 K. Heat that the spins carry is left out, and so is their scattering of phonons. That scattering would lower the lattice's part, above all where the spins are disordered. In our test at 300 K, MnF₂, MnO and MnTe, and NiO and Fe₂O₃ with a U, came out at 0.7 to 1.4 times their measured conductivities, but Cr₂O₃ at 3.4 times.", "The strongest bonds set the cubic forces' share, which says little of a loosely held atom.", "The carriers' medians are weighted by the heat that each mode carries, and that of the free path needn't be the product of the other two. These medians follow whichever modes still carry the heat, so more scattering can raise them.", "The carriers' speed along a direction is only its part that way, and the figures that name no direction are of the mean.", "Branches are counted from the lowest at each wavevector.", "The phonons' mesh has 990 wavevectors, and a listed mode's share of the heat is that of all its equivalent wavevectors together. The modes nearest Γ also stand for the longer waves that the mesh misses, so their shares, and those of the lowest frequencies, depend on the mesh.", "Tunnelling between branches is in the conductivity, and is left out of the shares of the heat and of the medians.", "The heat capacity and the diffusivity too are the vibrations' alone.", "Wavevectors q are in the reciprocal axes of the conventional cell. After ≡ comes the shortest equivalent one.", "The values leave out spin–orbit coupling.", "The remaining notes are on the crystal's structure and ground state.", "Without a U, the gap in r²SCAN+rVV10 of a compound with moments on an open d shell can be several times too narrow.", "With spin–orbit coupling a gap in r²SCAN+rVV10 is usually too narrow, so it needn't be nearer the real one than the gap without.", "r²SCAN+rVV10 can choose the wrong magnetic order, or give one to a crystal that really has none."], "structure": {"cell": {"a": 7.63, "b": 14.612, "c": 6.951}, "sites": [["Rb", "8j", 0.173, 0.3558, 0], ["Mn", "4a", 0, 0, 0.25], ["Te", "8j", 0.1921, 0.105, 0]], "relaxed_in": "r²SCAN+rVV10", "starting_structure": "a measured one from the Crystallography Open Database"}, "values": {"conductivity_W_per_m_K": 0.85, "conductivity_by_axis_W_per_m_K": {"a": 0.69, "b": 0.57, "c": 1.3}, "isotopically_pure_conductivity_W_per_m_K": 0.86, "conductivity_in_100_nm_grains_W_per_m_K": 0.68, "conductivity_by_axis_within_one_100_nm_grain_W_per_m_K": {"a": 0.52, "b": 0.47, "c": 1.0}, "frequency_below_which_heat_is_carried_in_100_nm_grains_cm-1": {"50%": 29, "90%": 74}, "percent_of_heat_by_the_lowest_three_branches_in_100_nm_grains": 69, "lattice_thermal_diffusivity_mm2_per_s": 0.81, "isochoric_heat_capacity_MJ_per_m3_K": 1.05, "heat_carriers": {"median_free_path_nm": 15, "median_speed_km_per_s": 1.3, "median_lifetime_ps": 8.6, "percent_of_heat_capacity_that_carries_half_the_heat": 1.5}, "heat_carriers_along_the_best_direction": {"median_speed_km_per_s": 1.2, "median_lifetime_ps": 8.4, "percent_of_heat_capacity_that_carries_half_the_heat": 1.0}, "heat_carriers_along_the_worst_direction": {"median_speed_km_per_s": 0.87, "median_lifetime_ps": 6.5, "percent_of_heat_capacity_that_carries_half_the_heat": 0.87}, "frequency_below_which_heat_is_carried_cm-1": {"50%": 25, "90%": 68}, "percent_of_heat_by_frequency_cm-1": {"0 to 10": 13, "10 to 20": 30, "20 to 30": 18, "30 to 40": 13, "40 to 50": 7, "50 to 60": 5, "60 to 70": 4, "70 to 80": 3, "80 to 90": 2, "over 90": 4}, "percent_of_heat_by_branch": {"1": 26, "2": 25, "3": 24, "4": 5, "5": 2, "6": 3, "7 to 30": 16}, "modes_that_carry_the_most_heat": [{"branch": 3, "at": "q = (1/9, 1/5, 1/11)", "equivalent_wavevectors": 8, "frequency_cm-1": 20, "speed_km_per_s": 2.4, "lifetime_ps": 24, "percent_of_heat": 2.2}, {"branch": 2, "at": "q = (0, 0, 1/11)", "equivalent_wavevectors": 2, "frequency_cm-1": 6, "speed_km_per_s": 1.5, "lifetime_ps": 180, "percent_of_heat": 1.9}, {"branch": 3, "at": "q = (0, 1/5, 1/11)", "equivalent_wavevectors": 4, "frequency_cm-1": 16, "speed_km_per_s": 2.5, "lifetime_ps": 32, "percent_of_heat": 1.8}, {"branch": 1, "at": "q = (1/9, 1/5, 0)", "equivalent_wavevectors": 4, "frequency_cm-1": 8, "speed_km_per_s": 1.3, "lifetime_ps": 110, "percent_of_heat": 1.7}, {"branch": 2, "at": "q = (1/9, 0, 0)", "equivalent_wavevectors": 2, "frequency_cm-1": 7, "speed_km_per_s": 1.4, "lifetime_ps": 150, "percent_of_heat": 1.7}, {"branch": 1, "at": "q = (0, 1/5, 1/11)", "equivalent_wavevectors": 4, "frequency_cm-1": 8, "speed_km_per_s": 1.3, "lifetime_ps": 100, "percent_of_heat": 1.6}, {"branch": 3, "at": "q = (0, 0, 1/11)", "equivalent_wavevectors": 2, "frequency_cm-1": 14, "speed_km_per_s": 3.2, "lifetime_ps": 32, "percent_of_heat": 1.6}, {"branch": 3, "at": "q = (1/9, 0, 1/11)", "equivalent_wavevectors": 4, "frequency_cm-1": 18, "speed_km_per_s": 2.8, "lifetime_ps": 23, "percent_of_heat": 1.6}], "heat_capacity_weighted_anharmonic_linewidth_percent_of_frequency": 2.8, "cubic_forces_at_classical_thermal_displacements_percent_of_harmonic": 26, "four_phonon_percent_of_heat_carrying_phonons_scattering": 12, "tunnelling_percent_of_conductivity": 10}, "ground_state": {"method": "r²SCAN+rVV10", "program": "dft", "energy_above_hull_meV_per_atom": 0, "magnetic_order": "antiferromagnetic"}, "notes_on_the_results": {"notes": ["The conductivity would be 15% higher without four-phonon scattering, and 1% lower in the relaxation-time approximation.", "Our own correction for the longest sound waves, which phono3py's mesh samples poorly, gives 9% of the conductivity.", "The grains' walls are taken to scatter every phonon. The conductivity in grains includes 0.09 W/(m K) of tunnelling, which was calculated again with the walls' scattering added to the modes' widths. The values by axis within one grain include tunnelling.", "Tunnelling isn't calculated again for the mean values without four-phonon scattering and with one isotope of each element, but is held at 0.09 W/(m K).", "By the fitted force constants, the lowest optical mode at Γ is 43 cm⁻¹, with 88% of its kinetic energy on Te and 12% on Rb; and the lowest mode of the waves that double the cell, at the zone-boundary point q = (0, 0, 1) ≡ (0, 1, 0), is 13 cm⁻¹, moving the atoms mostly along c, with 55% of its kinetic energy on Te, 33% on Rb and 12% on Mn. Under 40 cm⁻¹ the fit can be off by tens of cm⁻¹, and can hide a weak instability. A mode can be low because its atoms are heavy, so these shares needn't show which atom is held most loosely.", "A separate calculation of its harmonic spectrum, by frozen waves, found no imaginary mode at its own wavevectors."]}, "run_times": {"this_property": ["Drawing of randomly displaced supercells: 1 s on 4 vCPUs (AMD EPYC).", "r²SCAN+rVV10 single point, 132 runs (spin-polarised): from 13 s (30 atoms, 4 k-points) to 68 s (50 atoms, 12 k-points) on 16 vCPUs (AMD EPYC), summing to 58 min.", "PBEsol+U single point (10 atoms, 32 k-points, spin-polarised): 15 s on 4 vCPUs (AMD EPYC).", "PBEsol+U relaxation (10 atoms, 32 k-points, spin-polarised, 5 steps): 27 s on 4 vCPUs (AMD EPYC).", "PBEsol+U relaxation (10 atoms, 120 k-points, spin-polarised, 2 steps): 13 s on 16 vCPUs (AMD EPYC).", "PBEsol+U single point with band energies (10 atoms, 120 k-points, bands at 30 k-points, spin-polarised): 15 s on 16 vCPUs (AMD EPYC).", "PBEsol+U single point with band energies (10 atoms, 120 k-points, bands at 8 k-points, spin-polarised): 33 s on 4 vCPUs (AMD EPYC).", "PBEsol+U DFPT permittivity and Born charges with their ground state (10 atoms, 48 k-points, further k-points of its own for the field's response, spin-polarised): 44 s on 16 vCPUs (AMD EPYC).", "phono3py and FourPhonon, phonon Boltzmann transport with three-phonon scattering and randomly sampled four-phonon processes, after a fit of force constants to given forces (10 atoms, 990 three-phonon q-points): 9.2 min on 16 vCPUs (Intel Xeon).", "Together these used 18 vCPU-hours."]}}